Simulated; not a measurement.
{"formula": "Ni2Rh6Pd", "space_group": "C2/m", "property": "Bader charges", "method": {"name": "r²SCAN, with Bader's analysis of the density", "program": "our DFT code", "known_error": "In our tests on over 100 crystals, our DFT code's and VASP's mean charges of an element differed by 0.01 e in the median, and by about 0.3 e at most, in perchlorates, where our DFT code's match a calculation with all the electrons."}, "notes": ["A Bader charge is not an oxidation state: in a salt it's usually smaller, and in an alloy it also counts how the atoms share the space.", "Our own script averages the atoms' charges, and gives any maximum of the density on a bond between two like atoms of a non-metal or metalloid to those atoms.", "Electrons between the atoms, as in an electride, count as an atom's unless the density has a maximum there.", "The remaining notes are on the crystal's structure and ground state.", "r²SCAN can give a metal moments that are too large, or that the real one lacks, and can choose the wrong order."], "values": {"mean_charges_e": {"Ni": 0.25, "Rh": -0.05, "Pd": -0.18}, "mean_basin_volumes_Å3": {"Ni": 10.6, "Rh": 14.1, "Pd": 14.5}}, "structure": {"cell": {"a": 11.345, "b": 3.756, "c": 5.953, "beta": 108.87}, "sites": [["Ni", "4i", 0.4454, 0, 0.663], ["Rh", "4i", 0.1089, 0, 0.6571], ["Rh", "4i", 0.2246, 0, 0.3372], ["Rh", "4i", 0.3321, 0, 0.0011], ["Pd", "2a", 0, 0, 0]], "relaxed_in": "r²SCAN", "starting_structure": "a calculated one from the Alexandria database"}, "ground_state": {"method": "r²SCAN", "program": "our DFT code", "energy_above_hull_meV_per_atom": 62, "magnetic_order": "ferromagnetic"}, "run_times": {"this_property": ["Our DFT code, r²SCAN single point with Bader charges (9 atoms, 960 k-points, spin-polarised): 3.3 min on 16 vCPUs (Intel Xeon)."]}}